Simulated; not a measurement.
{"formula": "Sc6MnRu5", "space_group": "Immm", "property": "Mössbauer parameters", "of": {"nucleus": "99Ru"}, "method": {"name": "r²SCAN", "program": "dft", "known_error": "In our tests its isomer shifts missed 11 measured ones by 0.06 mm/s on average, of a range of 1.9."}, "notes": ["The parameters are for atoms at rest. Velocities are for the γ ray of 89.4 keV. The coupling is eQVzz, for the excited level's tabulated quadrupole moment Q of +231 mb (Stone, IAEA, INDC(NDS)-0833, 2021). A site's number counts its element's sites in the structure's order.", "The hyperfine field rests on the calculated magnetic order, leaves out its orbital and dipolar parts, which can be as large, and isn't given as a value. In our tests on two oxides, with parallel spins, it was 0.9 and 2.9 times the measured one.", "The isomer shift is against Ru metal, from the density at the nucleus by a straight line that is fitted to the measured shifts of 11 sites. Four of those are complex ions, which we calculated in salts of our own choice. We haven't compared this nucleus's calculated couplings with measured ones.", "The gradients are those of the magnetic state, whose order, uneven filling of the orbitals or slight distortion can give a site a gradient or an asymmetry that the structure's symmetry forbids.", "Where the asymmetry is near 1, the signs and Vzz's axis say little.", "The remaining notes are on the crystal's structure and ground state.", "r²SCAN can give a metal moments that are too large, or that the real one lacks, and can choose the wrong order."], "values": {"sites": {"Ru1": {"isomer_shift_mm_per_s": -0.08, "quadrupole_coupling_mm_per_s": 0.23, "Vzz_1e21_V_per_m2": 2.98, "asymmetry": 0.96, "Vzz_axis": "along b", "contact_hyperfine_field_T": null}, "Ru2": {"isomer_shift_mm_per_s": -0.1, "quadrupole_coupling_mm_per_s": 0.1, "Vzz_1e21_V_per_m2": 1.28, "asymmetry": 0.2, "Vzz_axis": "along c", "contact_hyperfine_field_T": null}, "Ru3": {"isomer_shift_mm_per_s": -0.13, "quadrupole_coupling_mm_per_s": 0.05, "Vzz_1e21_V_per_m2": 0.67, "asymmetry": 0.28, "Vzz_axis": "along c", "contact_hyperfine_field_T": null}}, "mean_isomer_shift_mm_per_s": -0.11}, "structure": {"cell": {"a": 4.546, "b": 6.458, "c": 13.618}, "sites": [["Sc", "4g", 0, 0.2637, 0], ["Sc", "8l", 0, 0.2427, 0.3281], ["Mn", "2b", 0, 0.5, 0.5], ["Ru", "2c", 0.5, 0.5, 0], ["Ru", "4i", 0, 0, 0.1595], ["Ru", "4j", 0.5, 0, 0.3322]], "relaxed_in": "r²SCAN", "starting_structure": "a calculated one from the Alexandria database"}, "ground_state": {"method": "r²SCAN", "program": "dft", "energy_above_hull_meV_per_atom": 0, "magnetic_order": "antiferromagnetic"}, "notes_on_the_results": {"notes": ["At Ru1 the calculation gives a contact hyperfine field of zero.", "At Ru2 the calculation gives a contact hyperfine field of size 17.5 T.", "At Ru3 the calculation gives a contact hyperfine field of size 4.9 T.", "By Löwdin's projections, Ru1's d orbitals hold 7.64 electrons, and dxy + dx²−y² − (dxz + dyz)/2 − dz² is 0.00, with z along the axis of Vzz; Ru2's d orbitals hold 7.63 electrons, and dxy + dx²−y² − (dxz + dyz)/2 − dz² is −0.01, with z along the axis of Vzz; Ru3's d orbitals hold 7.63 electrons, and dxy + dx²−y² − (dxz + dyz)/2 − dz² is +0.01, with z along the axis of Vzz. These counts move charge from anions to cations, so they compare only between sites with like neighbours, and to about 0.03 electron. A positive imbalance makes Vzz more positive, but uneven p orbitals, which aren't counted, often outweigh it."]}, "run_times": {"this_property": ["r²SCAN single point with electric field gradients, 2 runs (24 atoms, spin-polarised): 75 s (288 k-points) and 2.1 min (540 k-points) on 16 vCPUs (AMD EPYC).", "r²SCAN single point (24 atoms, 288 k-points, spin-polarised): 2.0 min on 16 vCPUs (AMD EPYC).", "Together these used 86 vCPU-minutes."]}}